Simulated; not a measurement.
{"formula": "Nb2RhSe6", "space_group": "C2/m", "property": "orbital make-up of the electronic states", "method": {"name": "r²SCAN+rVV10, with Löwdin's projections of the states", "program": "our DFT code", "known_error": "In our tests on 61 crystals, our DFT code and VASP agreed within 0.05 eV on a centre and 1 point on a share nine times in ten, but another choice of orbitals often changes a share by 10 to 60% of itself, and typically moves a centre by 0.1 eV, or by 0.3 for an early metal's d and 0.7 for a metal's p."}, "notes": ["Our DFT code projects the states on free atoms' orbitals, made orthogonal by Löwdin's method, and our own script averages over energy, so counts and shares are approximate.", "A shell's centre is the mean energy of the middle 80% of its filled states, over all its element's atoms, and its marks are the means around their 10% and 90% points. Its count includes its share of the bonds, so a formally empty shell has one too.", "Energies are from the Fermi level, and states are counted down to −12 eV, or −17 for Nb 4d and Se 4p. A shell may have gaps between its marks, so its centre is a mean and needn't be a level. Weight in a distant band can pull a mark far out, and the centre too.", "Densities of states are of both spins, and are converged to about 5%, except beside narrow peaks and in dips. Those at the Fermi level are averaged over about 0.1 eV, so beside a steep edge they take in its tail.", "The rest of the states lies in shells that aren't named, such as most elements' outer s, or in no orbital, as between the atoms. Most metals' empty p shells aren't projected on, so their neighbours' counts and shares take in part of that weight.", "These states are calculated without spin–orbit coupling, which would split Se 4p."], "structure": {"cell": {"a": 12.699, "b": 3.324, "c": 10.468, "beta": 117.01}, "sites": [["Rh", "2a", 0, 0, 0], ["Nb", "4i", 0.3228, 0, 0.7129], ["Se", "4i", 0.0035, 0, 0.2348], ["Se", "4i", 0.2145, 0, 0.1218], ["Se", "4i", 0.3393, 0, 0.4604]], "relaxed_in": "r²SCAN+rVV10", "starting_structure": "a calculated one from the Alexandria database"}, "values": {"filled_shells": {"Rh 4d": {"electrons_per_atom": 8.1, "centre_eV": -2.09, "lower_mark_eV": -4.5, "upper_mark_eV": -0.6}, "Nb 4d": {"electrons_per_atom": 4.0, "centre_eV": null, "lower_mark_eV": null, "upper_mark_eV": -0.7}, "Se 4p": {"electrons_per_atom": 4.3, "centre_eV": -2.98, "lower_mark_eV": -5.1, "upper_mark_eV": -0.8}}, "states_at_the_fermi_level_per_eV_per_atom": 0.3, "mean_states_per_eV_per_atom_in_ranges_from_the_fermi_level": {"−1.5 to 0 eV": 0.84, "−0.3 to 0 eV": 0.43, "0 to 0.3 eV": 0.25, "0 to 1.5 eV": 0.26}, "shares_at_the_fermi_level_percent": {"Se 4p": 43, "Nb 4d": 31, "Rh 4d": 21, "the rest": 5}, "states_at_the_fermi_level_per_eV_per_atom_of_its_element": {"Rh 4d": 0.58, "Nb 4d": 0.42, "Se 4p": 0.19}}, "ground_state": {"method": "r²SCAN+rVV10", "program": "our DFT code", "energy_above_hull_meV_per_atom": 75, "magnetic_order": "none"}, "notes_on_the_results": {"notes": ["Part of Nb 4d lies far down, among the s bands, which pull its lower mark down to −8.8 eV, and can pull its centre too, which comes out at −2.96 eV, so neither is given as a value.", "Within 1.5 eV of the Fermi level the density of states, per eV and atom and averaged over about 0.1 eV, is highest (1.31) at −0.70 eV. Within 1.5 eV of the Fermi level it is lowest (0.13) at +0.50 eV."]}, "run_times": {"this_property": ["Our DFT code, r²SCAN+rVV10 single point with density of states (9 atoms, 11×11×11 k-mesh, 21×21×21 k-mesh for the density of states): 2.3 min on 16 vCPUs (AMD EPYC)."]}}